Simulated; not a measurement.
{"formula": "SrCr2P2", "space_group": "I4/mmm", "property": "electric field gradients and quadrupole couplings", "method": {"name": "r²SCAN", "program": "dft", "known_error": "In our tests on 74 crystals, none a known magnet or with a U, 83 quadrupole couplings lay typically 10% from the measured ones, but small ones can be far off, and in four salts with nearly degenerate d orbitals Fe's Mössbauer splittings were mostly 1.6 to 3 times too large."}, "notes": ["The gradients are for atoms at rest. Vzz is the tensor's principal value of largest size. A coupling is the size of eQVzz/h, for the isotope's tabulated quadrupole moment Q (Stone, IAEA, INDC(NDS)-0833, 2021).", "The gradients are those of the magnetic state, whose order, uneven filling of the orbitals or slight distortion can give a site a gradient or an asymmetry that the structure's symmetry forbids. Where it makes a site's atoms differ, the largest is given. An NQR line leaves out the hyperfine field of that order, which would split it.", "The remaining notes are on the crystal's structure and ground state.", "r²SCAN can give a metal moments that are too large, or that the real one lacks, and can choose the wrong order.", "r²SCAN's large moments on Cr made several metals' volumes over 5% too large in our tests."], "caution": "Some of these results are doubtful; see the notes after them.", "values": {"sites": {"Sr": {"Vzz_1e21_V_per_m2": -2.66, "asymmetry": 0.0, "isotope": "87Sr", "quadrupole_coupling_size_MHz": 19.6, "highest_NQR_line_MHz": 3.27}, "Cr": {"Vzz_1e21_V_per_m2": 2.94, "asymmetry": 0.0, "Vzz_axis": "along c", "isotope": "53Cr", "quadrupole_coupling_size_MHz": 10.7, "highest_NQR_line_MHz": 5.33}, "P": {"Vzz_1e21_V_per_m2": 2.36, "asymmetry": 0.0}}}, "structure": {"cell": {"a": 3.957, "c": 12.054}, "sites": [["Sr", "2a", 0, 0, 0], ["Cr", "4d", 0, 0.5, 0.25], ["P", "4e", 0, 0, 0.3611]], "relaxed_in": "r²SCAN", "starting_structure": "a calculated one, made by putting other elements into a structure from the Materials Project or the Crystallography Open Database and relaxing it with the learned potential PET-OMat"}, "ground_state": {"method": "r²SCAN", "program": "dft", "energy_above_hull_meV_per_atom": 0, "magnetic_order": "antiferromagnetic"}, "notes_on_the_results": {"notes": ["By Löwdin's projections, Cr's d orbitals hold 5.07 electrons, and dxy + dx²−y² − (dxz + dyz)/2 − dz² is +0.04, with z along the axis of Vzz. These counts move charge from anions to cations, so they compare only between sites with like neighbours, and to about 0.03 electron. A positive imbalance makes Vzz more positive, but uneven p orbitals, which aren't counted, often outweigh it.", "At Sr and P, a coarser mesh of k-points may change the gradient by up to a quarter, or by 0.04 × 10²¹ V/m² where it is small."]}, "run_times": {"this_property": ["r²SCAN single point with electric field gradients, 2 runs (10 atoms, spin-polarised): 13 s (1,014 k-points) and 37 s (2,250 k-points) on 16 vCPUs.", "r²SCAN single point (10 atoms, 486 k-points, spin-polarised): 14 s on 16 vCPUs (AMD EPYC).", "Together these used 17 vCPU-minutes."]}}